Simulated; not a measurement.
{"formula": "CaMnO3", "space_group": "R-3", "property": "magnetic ordering temperature, exchange couplings and magnons", "method": {"name": "r²SCAN+U (U = 1.7 eV on Mn) fit to collinear orders' energies, with a classical Monte Carlo", "program": "The DFT code and UppASD 6.0.2", "known_error": "On oxides and fluorides with a U it was mostly too low, and came within a quarter of the measured ordering temperature for 7 of 9 in our first test but only 1 of 11 in a second, where it gave 0.1 to 2 times the measured one, and it was far too high for a ferromagnetic iodide."}, "notes": ["The couplings are from the energies of collinear orders, with the relaxed crystal held. 13 runs were made, in cells of up to 20 atoms. The k-meshes have 48 to 98 points.", "The magnons are from linear spin-wave theory without anisotropy.", "The Curie–Weiss temperature is much rougher than an ordering temperature, and can have the wrong sign where couplings compete.", "A coupling's neighbours are the number of such pairs that an atom of its first site has, on average.", "With the same couplings, quantum spins S would have mean-field and Curie–Weiss temperatures (S + 1)/S times as large as these classical ones.", "With a U the couplings and magnons may still be too strong. Classical spins order too low, which can hide that in the temperature.", "The remaining notes are on the crystal's structure and ground state.", "In our tests on oxides, the gap in r²SCAN with a U missed measured ones by 0.5 eV on average, and was about as often too wide as too narrow.", "r²SCAN+U can choose the wrong magnetic order, or give one to a crystal that really has none."], "caution": "The crystal's structure or ground state is in some doubt; see the notes after the results.", "structure": {"cell": {"a": 5.159, "c": 15.006}, "sites": [["Ca", "6c", 0, 0, 0.1341], ["Mn", "6c", 0, 0, 0.3381], ["O", "18f", 0.0115, 0.3972, 0.9286]], "relaxed_in": "r²SCAN+U (U = 1.7 eV on Mn)", "starting_structure": "a calculated one from the Open Quantum Materials Database"}, "values": {"neel_temperature_K": 54, "mean_field_temperature_K": 101, "curie_weiss_temperature_K": -75, "model_keeps_the_order": true, "magnon_bandwidth_meV": 18, "fastest_magnon_speed_km_per_s": 5.9, "slowest_magnon_speed_km_per_s": 1.5, "mean_spins_with_what_they_induce_μB": {"Mn": 3.0}, "chief_couplings": [{"pair": "Mn–Mn", "distance_Å": 2.98, "neighbours": 3, "spins": "opposed", "J_meV": -7.39}, {"pair": "Mn–Mn", "distance_Å": 5.16, "neighbours": 6, "spins": "parallel", "J_meV": 0.55}, {"pair": "Mn–Mn", "distance_Å": 5.95, "neighbours": 3, "spins": "opposed", "J_meV": -0.13}, {"pair": "Mn–Mn", "distance_Å": 5.95, "neighbours": 3, "spins": "opposed", "J_meV": -0.07}]}, "measured": ["Measured on CaMnO3 (perovskite, Pnma): Néel temperature 125 K (approximate, G-type order).", "Measured on CaMnO3 (perovskite, Pnma): Néel temperature 123 K.", "Measured on CaMnO3 (Pnma): Néel temperature 117 K (G-type antiferromagnetic)."], "ground_state": {"method": "r²SCAN+U", "program": "dft", "energy_above_hull_meV_per_atom": 52, "magnetic_order": "antiferromagnetic"}, "notes_on_the_results": {"notes": ["They are fitted to E = −Σ J e·e over pairs of unit vectors, so a positive J favours parallel spins. There are 6 couplings, out to 6.0 Å, which take in those of longer bonds. Of the couplings, 2 are too small to tell from none, and taken as none. The fit misses the energies by 0.06 meV per spin, where those energies span 23 meV per spin.", "All of one atom's couplings add up to: Mn +26.0 meV. In such a sum each counts as positive where it favours this order. In the model, parallel spins lie 23 meV per spin above this order, with the structure held.", "In the model this order is stable against every small turn, so no spiral, canting or other order lies lower.", "The remaining notes are on the crystal's structure and ground state.", "Another structure of this formula, one from the Materials Project in space group Pnma, lies 40 meV per atom below the crystal."]}, "run_times": {"this_property": ["r²SCAN+U single point, 6 runs (spin-polarised): from 7 s (10 atoms, 98 k-points) to 16 s (20 atoms, 49 k-points) on 4 vCPUs (AMD EPYC), summing to 61 s.", "r²SCAN+U single point, 7 runs (20 atoms, 48 k-points, spin-polarised): 7 to 16 s each on 16 vCPUs, summing to 70 s.", "UppASD, classical Heisenberg Monte Carlo temperature scan with the model's ground state and spin waves (2 spins and 15 couplings per cell, supercells of some thousands of spins): 15 s on 16 vCPUs (Intel Xeon).", "Together these used 27 vCPU-minutes."]}}